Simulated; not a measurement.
{"formula": "BaLaZrN3", "space_group": "P2_1/m", "property": "Bader charges", "method": {"name": "r²SCAN, with Bader's analysis of the density", "program": "our DFT code", "known_error": "In our tests on over 100 crystals, our DFT code's and VASP's mean charges of an element differed by 0.01 e in the median, and by about 0.3 e at most, in perchlorates, where our DFT code's match a calculation with all the electrons."}, "notes": ["Sites are numbered by element in the order of the structure's list, and are given only where an element's atoms differ by 0.05 e or more.", "A Bader charge is not an oxidation state: in a salt it's usually smaller, and in an alloy it also counts how the atoms share the space.", "Our own script averages the atoms' charges, and gives any maximum of the density on a bond between two like atoms of a non-metal or metalloid to those atoms.", "The remaining notes are on the crystal's structure and ground state.", "The gap in r²SCAN is typically 20 to 30% too narrow, by our tests."], "values": {"mean_charges_e": {"Ba": 1.35, "La": 1.79, "Zr": 2.21, "N": -1.79}, "charges_of_unlike_sites_e": {"N1": -1.78, "N2": -1.76, "N3": -1.82}, "mean_basin_volumes_Å3": {"Ba": 24.7, "La": 20.0, "Zr": 12.0, "N": 16.4}}, "structure": {"cell": {"a": 6.348, "b": 3.802, "c": 9.007, "beta": 102.67}, "sites": [["Ba", "2e", 0.137, 0.25, 0.186], ["La", "2e", 0.7413, 0.25, 0.4581], ["Zr", "2e", 0.3802, 0.25, 0.8538], ["N", "2e", 0.0802, 0.25, 0.6659], ["N", "2e", 0.5469, 0.25, 0.6775], ["N", "2e", 0.6824, 0.25, 0.0534]], "relaxed_in": "r²SCAN", "starting_structure": "a calculated one from the Alexandria database"}, "ground_state": {"method": "r²SCAN", "program": "our DFT code", "energy_above_hull_meV_per_atom": 54, "magnetic_order": "none"}, "run_times": {"this_property": ["Our DFT code, r²SCAN single point with Bader charges (12 atoms, 168 k-points): 22 s on 4 vCPUs (AMD EPYC)."]}}